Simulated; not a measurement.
{"formula": "VNi6Pt", "space_group": "P-6m2", "property": "plasma frequency and Fermi velocity", "method": {"name": "r²SCAN", "program": "The DFT code and BoltzTraP2 26.3.1", "known_error": "In our tests on 28 metals, its plasma frequencies missed the measured ones by 13% in the median and were mostly too high, most of all in the magnets Fe and FeSn, at 1.7 and 2.6 times the measured."}, "notes": ["BoltzTraP2 interpolated the bands from 444 irreducible k-points. The sums over the Fermi surface are at 300 K, without spin–orbit coupling. The plasma frequency is Drude's, unscreened. All electrons are taken to have one mean free path λ, which isn't calculated. Correlations that make electrons heavier are left out.", "These are the figures of the magnetic order that is given, and can change much with that order.", "The remaining notes are on the crystal's structure and ground state.", "r²SCAN can give a metal moments that are too large, or that the real one lacks, and can choose the wrong order."], "structure": {"cell": {"a": 5.053, "c": 4.107}, "sites": [["V", "1a", 0, 0, 0], ["Ni", "3j", 0.5036, 0.4964, 0], ["Ni", "3k", 0.8329, 0.1671, 0.5], ["Pt", "1d", "1/3", "2/3", 0.5]], "relaxed_in": "r²SCAN", "starting_structure": "a calculated one from the Alexandria database"}, "values": {"plasma_frequency_eV": 3.56, "rms_fermi_velocity_1e5_m_per_s": 2.35, "resistivity_times_mean_free_path_1e-16_ohm_m2": 10.8, "lowest_plasma_frequency_eV": 3.52, "highest_plasma_frequency_eV": 3.59, "resistivity_times_mean_free_path_along_best_axis_1e-16_ohm_m2": 9.83, "resistivity_times_mean_free_path_along_worst_axis_1e-16_ohm_m2": 11.4, "spin_polarisation_of_current_percent": 13}, "ground_state": {"method": "r²SCAN", "program": "dft", "energy_above_hull_meV_per_atom": 112, "magnetic_order": "ferrimagnetic"}, "notes_on_the_results": {"notes": ["The plasma frequency is 3.59 eV in the ab plane and 3.52 along c, with a root mean square of 3.56.", "The resistivity times λ is 11.4 × 10⁻¹⁶ Ω m² in the ab plane and 9.83 along c, with a harmonic mean of 10.8.", "The mean plasma frequency is 2.67 eV for the majority spin and 2.35 eV for the minority spin, which add in squares. In these sums the two spins have 0.22 and 0.78 states per eV and atom, with root-mean-square velocities of 3.78 and 1.76 × 10⁵ m/s. With one relaxation time, the current's spin polarisation is 13%, in favour of the majority spin."]}, "run_times": {"this_property": ["r²SCAN single point with band energies, 5 runs (8 atoms, 12×12×12 k-mesh, spin-polarised): from 22 s (bands at 72 k-points) to 33 s (bands at 444 k-points) on 16 vCPUs, summing to 2.5 min.", "BoltzTraP2, band interpolation and Boltzmann transport, 3 runs (8 atoms, 22 bands): from 14 s (72 irreducible k-points) to 17 s (189 irreducible k-points) on 4 vCPUs (Intel Xeon), summing to 46 s.", "Together these used 42 vCPU-minutes."]}}